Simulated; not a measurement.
{"formula": "Ba2In2O5", "space_group": "Ima2", "property": "surface energy and band edges", "of": {"face": "(2 1 1)", "terminations": ["In2O3, with O at 0.74 Å beneath it as cut", "BaO2, with Ba at 0.14 Å beneath it as cut"]}, "method": {"name": "r²SCAN on a slab, with HSE06 for the band edges that are marked so", "program": "dft", "known_error": "We haven't tested such a face's values against measurement."}, "notes": ["The cut breaks 14.9 Ba–O (2.65 to 3.19 Å) and 6.2 In–O (2.09 to 2.32 Å) bonds per nm², for the two new faces together.", "The slab's two sides differ, so its energy and stress are their means, and any pair of numbers is in the order of the terminations.", "The slab is bare and stoichiometric. A learned potential (PET-OMat) chose its cut and starting positions, from which r²SCAN relaxed it, with its middle held. A reconstruction may have been missed.", "The remaining notes are on the crystal's structure and ground state.", "The gap of an oxide of Zn, Cd, In or tetravalent Sn in r²SCAN is often half the real one."], "caution": "Some of these results are doubtful; see the notes after them.", "structure": {"cell": {"a": 16.709, "b": 6.135, "c": 5.983}, "sites": [["Ba", "8c", 0.1089, 0.0152, 0], ["In", "4a", 0, 0, 0.4952], ["In", "4b", 0.25, 0.5632, 0.0263], ["O", "4b", 0.25, 0.6332, 0.3686], ["O", "8c", 0.008, 0.7459, 0.2488], ["O", "8c", 0.1371, 0.0537, 0.4741]], "relaxed_in": "r²SCAN", "starting_structure": "a calculated one from the Materials Project", "slab": {"atoms": 90, "thickness_A": 19.1, "surface_cell": {"a": 8.57, "b": 9.39, "gamma": 90.7}}}, "values": {"mean_surface_energy_J_per_m2": 1.01, "ionisation_energy_eV": null, "electron_affinity_eV": null, "mean_tensile_surface_stress_averaged_over_directions_N_per_m": 1.1, "outer_atoms_move_out_from_slab_middle_A": [{"O": {"least": -0.2, "greatest": 0.07}, "In": -0.23}, {"Ba": -0.32, "O": {"least": -0.65, "greatest": -0.22}}]}, "ground_state": {"method": "r²SCAN", "program": "dft", "energy_above_hull_meV_per_atom": 1, "magnetic_order": "none"}, "notes_on_the_results": {"notes": ["Once relaxed, the slab seems to have an electric field inside, which tilts its levels from one face to the other. So its levels are unreliable, and aren't given as values.", "Relaxing moves O atoms by up to 2.1 Å, so the values are of a face that has rearranged, and may no longer end as it was cut.", "The remaining notes are on the crystal's structure and ground state.", "Learned potentials relaxed some other structures of this formula and put them higher, and DFT didn't calculate them, so one may still be lower."]}, "run_times": {"this_property": ["The learned potential PET-OMat, screening and relaxations of candidate slabs, 4 runs (at most 128 atoms): from 70 s (1 face) to 6.7 min (12 faces) on 16 vCPUs (AMD EPYC), summing to 12 min.", "r²SCAN single point, 23 runs: from 18 s (36 atoms, 40 k-points) to 11 min (90 atoms, 42 k-points, cell with vacuum) on 16 vCPUs, summing to 64 min.", "r²SCAN single point, 4 runs (18 atoms): from 12 s (48 k-points) to 33 s (108 k-points) on 4 vCPUs (AMD EPYC), summing to 83 s.", "r²SCAN single point, 2 runs (108 atoms, cell with vacuum): 8.3 min (30 k-points) and 12 min (36 k-points) on 32 vCPUs (AMD EPYC).", "r²SCAN relaxation in a fixed cell, 4 runs (cell with vacuum): from 3.2 min (54 atoms, 4 k-points, 11 steps) to 24 min (90 atoms, 9 k-points, 8 steps) on 16 vCPUs (AMD EPYC), summing to 43 min.", "r²SCAN single point with band energies, 2 runs (cell with vacuum): 8.6 min (108 atoms, 6 k-points, bands at 14 k-points) and 12 min (90 atoms, 12 k-points, bands at 17 k-points) on 16 vCPUs (AMD EPYC).", "r²SCAN single point with band energies, 2 runs (18 atoms, bands at 1 k-point): 10 s (32 k-points) and 13 s (64 k-points) on 4 vCPUs (AMD EPYC).", "HSE06 single point, 2 runs: 3.2 min (18 atoms, 64 k-points) and 31 min (54 atoms, 4 k-points, cell with vacuum) on 16 vCPUs.", "HSE06 single point (72 atoms, 4 k-points, cell with vacuum): 26 min on 32 vCPUs (AMD EPYC).", "Together these used 71 vCPU-hours.", "These runs were for 6 cuts of its faces together."]}}